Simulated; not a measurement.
{"title": "On MgF₂(110), one Mg atom takes 2 dmae in exchange for the surface's halide", "sort": "ligand exchange", "process": "A model of a step in thermal atomic layer etching. Materials and reagents are varied systematically, so this pair needn't be a known or workable etch.", "surface": "MgF₂(110). The reacting atom is one of the top Mg atoms, chosen for its low coordination. It starts with 5 F as neighbours, of which no F is terminal.", "notation": "Each energy is that of its equation's right side less the left, so it's negative where energy is released. What isn't in square brackets is a gas. dmae is 2-dimethylaminoethoxide.", "series": [{"series": "On fluorides and fluorinated surfaces, a metal atom takes 2 dmae in exchange for the surface's halide", "what_changes": "the surface", "here": "MgF₂(110)"}, {"series": "On MgF₂(110), one Mg atom takes 2 of an anionic ligand in exchange for the surface's halide", "what_changes": "the ligand", "here": "dmae"}, {"series": "On MgF₂(110), one Mg atom takes one dmae after another", "what_changes": "their number", "here": 2}, {"series": "On fluorides and fluorinated surfaces, a metal atom takes as many dmae as its valence", "what_changes": "the surface", "here": "MgF₂(110)"}], "method": {"slab": "The slab was cut from the crystal, at r²SCAN+rVV10's lattice, as a stoichiometric and nonpolar one whose ending the learned potential PET-MAD chose. Both its sides were relaxed in r²SCAN+rVV10 before its lowest atoms were held. For this record DFT relaxed all but the 40 held atoms of the slab's 144 (Mg₄₈F₉₆), in a periodic cell of 13.02 by 13.78 Å at 62° (1.58 nm²) that is 30 Å high.", "dft": "Plane-wave PAW DFT in our DFT code, with a cutoff of 570 eV (around which the plane waves fade out), the Γ point alone, Gaussian smearing of 0.02 eV and a dipole correction. Each gas is one molecule in a box, at the same cutoff. Structures were converged on r²SCAN+rVV10's own forces, to 0.03 eV/Å unless a doubt says otherwise, by our optimiser, in which a learned potential only chooses the next point. Each energy is then a single point with a search for lower electronic states, magnetic ones included. The values in HSE06-D3(BJ), rev-vdW-DF2, RPBE and ωB97M-V are such single points on r²SCAN+rVV10's structures, and not those methods' own minima or saddles. RPBE has no dispersion term, so can put a state that dispersion binds, as it does a large adsorbed molecule, far too high.", "search": "Each changed surface was searched with the potential PET-MAD-S 1.6, learned from r²SCAN without spin, with D3(BJ) added, in 144 to 528 relaxations from random starts, short hot dynamics, ligands placed anew and hops of anions. Only forms in which every ligand is whole and bonded to the reacting atom, and no other metal atom has moved by over 1.6 Å, were counted. Those counts include a deeper search, from new starts and with more moves of anions, for the surface with 2 dmae on its Mg atom and 2 F fewer and the surface without its Mg atom and 2 F. The vacancy was also searched without the limit on moves. Molecules' shapes and spins were searched with the learned potential OrbMol-v2. DFT relaxed the lowest one or few of each, and its own lowest is given. A lower form may exist.", "crystal": "The bulk crystal is MgF₂ in the space group P4_2/mnm, relaxed in r²SCAN+rVV10, with a 5×5×7 mesh of k-points."}, "known_errors": ["This sort missed our check against the temperatures at which chlorosilanes and TiCl₄ begin to etch fluoride powders, which tests only an order. Over 17 cases, the energy of an atom's whole removal from one flat face in r²SCAN+rVV10 put 28 of 38 like pairs (74%) in the measured order, where the mark was 75% and chance gives 50%. Those cases rest on seven slabs, and no other ligand or sort of surface was tested.", "A search with twice the effort and another seed led DFT to a form of one of the changed surfaces over 0.1 eV lower in 11 of 46 repeated cases (by up to 1.33 eV). Those repeats were made without any deeper search. On halides, slabs with 1.5 to 2.1 times the atoms changed 12 cases' energies by 0.076 eV on average (2.1% of their mean size), and by at most 0.22. VASP, on the same structures and where it found the same total moments, changed 26 cases' energies by 0.035 eV on average (1.3% of their mean size), and by at most 0.18. A finer k-mesh changed 24 cases' energies by 0.007 eV on average (0.2% of their mean size), and by at most 0.08.", "With two or more ligands on the atom, one search alone can miss a far lower form. ", "Molecules and crystals passed our check of the changes between like cases, against measured or tabulated enthalpies, which include the vibrations that these energies lack. r²SCAN+rVV10's mean errors, with their shares of the enthalpies' mean size, were 0.17 eV (5%) for 19 sublimations of halides, 0.10 eV (9%) for 13 gaseous dimers and adducts, 0.31 eV (33%) for 9 gas reactions that each exchange two to four F for Cl (half of it from InF₃ alone) and 0.33 eV (35%) for 4 reactions that form gaseous acetylacetonates. In the first two groups its values mostly lie above the enthalpies. On r²SCAN+rVV10's structures the four shares were 4, 8, 50 and 52% in HSE06-D3(BJ); 11, 10, 39 and 46% in rev-vdW-DF2; 43, 42, 41 and 53% in RPBE; 4, 5, 35 and 24% in ωB97M-V.", "Energies are electronic ones, extrapolated to no smearing, with no zero-point, thermal or entropy terms and no spin–orbit coupling. They hold for this slab and coverage, and the slab's size wasn't varied for this case.", "These are differences between minima. No barrier was calculated, nor any decomposition of the ligands, and each gas is the one written molecule, though some would condense or form larger ones."], "values": [{"quantity": "energy to take up the last ligand from its acid", "definition": "[the surface with 1 dmae on its Mg atom and 1 F fewer] + Hdmae → [the surface with 2 dmae on its Mg atom and 2 F fewer] + HF", "eV": {"r²SCAN+rVV10": 0.16, "HSE06-D3(BJ)": 0.12, "rev-vdW-DF2": 0.32, "RPBE": 1.6, "ωB97M-V": 0.07}, "agreement": "The 4 methods with dispersion agree on the sign, and span 0.25 eV, or 156% of r²SCAN+rVV10's value. RPBE, without dispersion, has the same sign as r²SCAN+rVV10."}, {"quantity": "energy for the atom to leave with its ligands", "definition": "[the surface with 2 dmae on its Mg atom and 2 F fewer] → [the surface without its Mg atom and 2 F] + Mg(dmae)₂", "eV": {"r²SCAN+rVV10": 6.42, "HSE06-D3(BJ)": 6.26, "rev-vdW-DF2": 5.49, "RPBE": 2.61, "ωB97M-V": 6.37}, "agreement": "The 4 methods with dispersion agree on the sign, and span 0.93 eV, or 14% of r²SCAN+rVV10's value. RPBE, without dispersion, has the same sign as r²SCAN+rVV10."}, {"quantity": "energy for the atom to leave as its plain halide", "definition": "[the starting surface] → [the surface without its Mg atom and 2 F] + MgF₂", "eV": {"r²SCAN+rVV10": 6.21, "HSE06-D3(BJ)": 5.95, "rev-vdW-DF2": 5.42, "RPBE": 4.37, "ωB97M-V": 5.95}, "agreement": "The 4 methods with dispersion agree on the sign, and span 0.79 eV, or 13% of r²SCAN+rVV10's value. RPBE, without dispersion, has the same sign as r²SCAN+rVV10."}, {"quantity": "energy of the whole removal from this site", "definition": "[the starting surface] + 2 Hdmae → [the surface without its Mg atom and 2 F] + Mg(dmae)₂ + 2 HF", "eV": {"r²SCAN+rVV10": 6.04, "HSE06-D3(BJ)": 5.77, "rev-vdW-DF2": 5.4, "RPBE": 4.74, "ωB97M-V": 5.83}, "agreement": "The 4 methods with dispersion agree on the sign, and span 0.64 eV, or 11% of r²SCAN+rVV10's value. RPBE, without dispersion, has the same sign as r²SCAN+rVV10."}, {"quantity": "energy of the vacancy's healing", "definition": "[the surface without its Mg atom and 2 F] → [the surface without its Mg atom and 2 F, with its other metal atoms free to change sites]", "eV": {"HSE06-D3(BJ)": -0.99, "rev-vdW-DF2": -1.0, "RPBE": -0.99, "ωB97M-V": -1.03}}, {"quantity": "energy of the whole removal from the bulk crystal", "definition": "[one Mg atom's share of the bulk crystal] + 2 Hdmae → Mg(dmae)₂ + 2 HF", "eV": {"r²SCAN+rVV10": 4.2, "HSE06-D3(BJ)": 4.06, "rev-vdW-DF2": 3.8, "RPBE": 3.41, "ωB97M-V": 4.06}, "agreement": "The 4 methods with dispersion agree on the sign, and span 0.40 eV, or 10% of r²SCAN+rVV10's value. RPBE, without dispersion, has the same sign as r²SCAN+rVV10."}], "notes": ["In the search for the surface with 2 dmae on its Mg atom and 2 F fewer, the learned potential met a form 0.69 eV below its own lowest, in which a ligand was no longer bonded to the reacting atom, and which DFT didn't calculate. That form was passed over, so the state may be metastable.", "The energies of leaving and removal are to the vacancy at the atom's own site. Adding the energy of healing gives them once its neighbours have moved."], "states": {"about": "All of these are r²SCAN+rVV10's, unless a key names another method. An atom's number is its place in the cell, and a bonded neighbour is any atom within about 1.3 times the sum of the covalent radii. A slab's gap and edges are those of the whole thin slab at its k-points, surface states and underside included, so they aren't the material's own. Where a molecule has no bound empty level, its LUMO is a state of its box. The dipole is the whole cell's, and is positive where its positive end is on top. Numbers differ from state to state. Positions are those of the reacting atom, its ligands and their bonded neighbours, or of the atoms around a vacancy, with the vacuum along +z.", "each": [{"state": "the starting surface", "formula": "Mg₄₈F₉₆", "bonded_neighbours_Å": {"Mg47": "F111 1.91, F96 1.96, F128 1.96, F121 1.96, F118 1.96"}, "bonds_that_tie_it_to_the_surface_Å": {"Mg47": [1.91, 1.96, 1.96, 1.96, 1.96]}, "bader_charges_e": {"Mg47": 1.8}, "gap_eV": {"r²SCAN+rVV10": 6.8, "HSE06-D3(BJ)": 8.13}, "band_edges_from_the_vacuum_eV": {"r²SCAN+rVV10": {"highest_filled": -9.19, "lowest_empty": -2.39}, "HSE06-D3(BJ)": {"highest_filled": -10.33, "lowest_empty": -2.2}}, "dipole_e_Å": 0.01, "positions_Å": "Mg47 3.25 3.04 13.72; F96 2.03 4.55 13.90; F111 3.25 3.04 11.81; F118 4.48 1.52 13.90; F121 4.49 4.55 13.90; F128 2.03 1.52 13.91"}, {"state": "the surface with 1 dmae on its Mg atom and 1 F fewer", "formula": "Mg₄₈C₄H₁₀NOF₉₅", "other_starts_relaxed_by_dft_lie_higher_by_eV": [0.22, 0.22, 0.22], "bonded_neighbours_Å": {"Mg47": "F118 1.99, F121 1.99, F96 2.02, F128 2.02, F111 2.06, N147 2.27"}, "bonds_that_tie_it_to_the_surface_Å": {"Mg47": [1.99, 1.99, 2.02, 2.02, 2.06]}, "ligands'_bonds_to_metal_atoms_Å": ["dmae: O144–Mg34 1.96, O144–Mg36 1.95, N147–Mg47 2.27"], "rise_from_its_starting_place_Å": 0.23, "bader_charges_e": {"Mg47": 1.79, "O144": -1.4, "N147": -1.11, "sum over the ligands": -0.83}, "gap_eV": {"r²SCAN+rVV10": 4.53, "HSE06-D3(BJ)": 5.55}, "dipole_e_Å": 0.6}, {"state": "the surface with 2 dmae on its Mg atom and 2 F fewer", "formula": "Mg₄₈C₈H₂₀N₂O₂F₉₄", "other_starts_relaxed_by_dft_lie_higher_by_eV": [0.24], "bonded_neighbours_Å": {"Mg47": "F111 1.92, F118 1.99, F96 1.99, O159 2.03, O143 2.04"}, "bonds_that_tie_it_to_the_surface_Å": {"Mg47": [1.92, 1.99, 1.99]}, "ligands'_bonds_to_metal_atoms_Å": ["dmae: O143–Mg36 2.12, O143–Mg47 2.04, O143–Mg48 2.07, N146–Mg48 2.28", "dmae: O159–Mg20 2.13, O159–Mg46 2.08, O159–Mg47 2.03, N162–Mg46 2.29"], "rise_from_its_starting_place_Å": 0.08, "bader_charges_e": {"Mg47": 1.78, "O143": -1.38, "N146": -1.11, "O159": -1.38, "N162": -1.11, "sum over the ligands": -1.68}, "gap_eV": {"r²SCAN+rVV10": 5.45, "HSE06-D3(BJ)": 6.38}, "band_edges_from_the_vacuum_eV": {"r²SCAN+rVV10": {"highest_filled": -6.58, "lowest_empty": -1.14}, "HSE06-D3(BJ)": {"highest_filled": -7.29, "lowest_empty": -0.91}}, "dipole_e_Å": 1.09, "positions_Å": "Mg20 0.00 1.53 13.93; Mg36 6.52 4.55 13.93; Mg46 3.29 -0.02 14.01; Mg47 3.28 3.04 13.80; Mg48 3.18 6.09 13.96; F96 1.95 4.53 13.89; F111 3.26 3.04 11.88; F118 4.56 1.52 13.86; O143 4.47 4.55 14.48; C144 4.45 4.47 15.93; C145 4.35 5.83 16.60; N146 3.11 6.52 16.21; C147 1.97 5.97 16.96; C148 3.21 7.95 16.54; H149 5.36 3.97 16.28; H150 3.60 3.85 16.25; H151 5.20 6.43 16.29; H152 4.39 5.69 17.69; H153 2.19 5.99 18.04; H154 1.76 4.94 16.65; H155 1.07 6.54 16.75; H156 3.29 8.09 17.63; H157 4.11 8.37 16.09; H158 2.31 8.47 16.21; O159 2.05 1.58 14.50; C160 1.97 1.72 15.94; C161 3.16 1.10 16.65; N162 3.33 -0.32 16.28; C163 4.56 -0.83 16.91; C164 2.20 -1.12 16.78; H165 1.89 2.78 16.21; H166 1.05 1.26 16.29; H167 3.01 1.20 17.74; H168 4.09 1.61 16.40; H169 4.44 -0.83 18.01; H170 5.41 -0.22 16.64; H171 4.75 -1.85 16.58; H172 2.36 -2.17 16.52; H173 2.14 -1.05 17.87; H174 1.26 -0.81 16.34"}, {"state": "Hdmae", "formula": "C₄H₁₁NO", "bonded_neighbours_Å": {"H1": "O2 0.97"}, "bader_charges_e": {"H1": 0.57, "O2": -1.14, "N5": -1.05}}, {"state": "HF", "formula": "HF", "bonded_neighbours_Å": {"H1": "F2 0.92"}, "bader_charges_e": {"H1": 0.72, "F2": -0.72}}, {"state": "the surface without its Mg atom and 2 F", "formula": "Mg₄₇F₉₄", "other_starts_relaxed_by_dft_lie_higher_by_eV": [0.09, 0.3], "bonded_neighbours_Å": {"F109": "Mg31 1.88, Mg29 1.89", "F94": "Mg47 1.87, Mg22 1.88", "F116": "Mg46 1.85, Mg34 1.88", "F125": "Mg20 1.86, Mg46 1.88", "Mg47": "F94 1.87, F131 1.89, F112 1.94, F97 2.03, F121 2.07", "Mg36": "F130 1.87, F131 1.88, F117 1.92, F119 2.04, F118 2.06", "Mg22": "F94 1.88, F127 1.89, F96 1.94, F126 1.98, F95 2.09", "Mg20": "F125 1.86, F133 1.90, F124 1.94, F126 1.99, F93 2.02"}, "gap_eV": {"r²SCAN+rVV10": 6.23, "HSE06-D3(BJ)": 7.53}, "dipole_e_Å": 0.28, "positions_Å": "Mg20 -0.02 1.34 13.72; Mg22 0.05 4.73 13.71; Mg36 6.48 4.38 13.76; Mg47 3.29 5.99 13.79; F94 1.91 4.73 13.98; F109 3.29 3.06 11.81; F116 4.62 1.34 13.96; F125 1.82 1.34 13.99"}, {"state": "Mg(dmae)₂", "formula": "MgC₈H₂₀N₂O₂", "bonded_neighbours_Å": {"Mg1": "O18 1.88, O2 1.88, N21 2.17, N5 2.17"}, "bader_charges_e": {"Mg1": 1.73, "O2": -1.35, "N5": -1.14, "O18": -1.35, "N21": -1.14}, "homo_lumo_gap_eV": {"r²SCAN+rVV10": 4.55, "HSE06-D3(BJ)": 5.05}, "positions_Å": "Mg1 9.96 9.94 10.01; O2 10.03 10.80 11.68; C3 9.92 9.97 12.77; C4 9.16 8.68 12.42; N5 9.64 8.12 11.14; C6 10.99 7.56 11.28; C7 8.74 7.09 10.63; H8 9.38 10.44 13.61; H9 10.91 9.69 13.19; H10 8.10 8.93 12.27; H11 9.22 7.93 13.23; H12 11.67 8.32 11.66; H13 11.34 7.23 10.30; H14 11.00 6.71 11.97; H15 8.68 6.23 11.30; H16 7.73 7.51 10.51; H17 9.09 6.75 9.65; O18 10.81 9.54 8.38; C19 10.16 9.98 7.25; C20 8.64 10.12 7.50; N21 8.39 10.81 8.79; C22 8.76 12.23 8.73; C23 7.00 10.68 9.21; H24 10.27 9.29 6.40; H25 10.55 10.95 6.89; H26 8.21 9.12 7.59; H27 8.13 10.65 6.68; H28 8.13 12.77 8.00; H29 9.80 12.33 8.42; H30 8.64 12.67 9.71; H31 6.32 11.17 8.50; H32 6.73 9.62 9.27; H33 6.87 11.13 10.19"}, {"state": "MgF₂", "formula": "MgF₂", "bonded_neighbours_Å": {"Mg1": "F3 1.74, F2 1.74"}, "bader_charges_e": {"Mg1": 1.78, "F3": -0.89}}, {"state": "the surface without its Mg atom and 2 F, with its other metal atoms free to change sites", "formula": "Mg₄₇F₉₄", "bonded_neighbours_Å": {"Mg22": "F95 1.91, F110 1.92, F120 1.97, F117 1.98, F127 1.99", "F110": "Mg22 1.92, Mg29 1.98, Mg31 1.99", "F117": "Mg46 1.95, Mg22 1.98, Mg34 2.05", "F95": "Mg22 1.91, Mg47 1.91", "F127": "Mg46 1.99, Mg22 1.99, Mg20 2.01", "F120": "Mg22 1.97, Mg47 1.97, Mg36 1.98", "Mg20": "F94 1.87, F133 1.90, F126 1.96, F93 2.01, F127 2.01", "Mg24": "F97 1.87, F128 1.90, F100 1.96, F99 2.01, F98 2.01"}, "gap_eV": {"r²SCAN+rVV10": 6.66, "HSE06-D3(BJ)": 7.96}, "dipole_e_Å": 0.46}]}, "run_times": ["r²SCAN+rVV10 relaxation in our DFT code, with the learned potential PET-MAD choosing the steps, 11 runs (141 to 174 atoms): 34 to 107 s each on 16 vCPUs (AMD EPYC, Intel Xeon).", "r²SCAN+rVV10 single point in our DFT code, with a search for lower electronic states, 11 runs (141 to 174 atoms): 56 to 284 s each on 16 vCPUs (AMD EPYC, AMD EPYC 9755, Intel Xeon).", "search for low forms with the learned potential PET-MAD and D3(BJ), 7 runs (141 to 174 atoms): 2,211 to 4,318 s each on 16 vCPUs (AMD EPYC, Intel Xeon).", "search for low forms with the learned potential PET-MAD and D3(BJ) (144 atoms): 3,133 s on 32 vCPUs (AMD EPYC).", "rev-vdW-DF2 single point in our DFT code, with a search for lower electronic states, 5 runs (141 to 174 atoms): 37 to 114 s each on 16 vCPUs (AMD EPYC, AMD EPYC 9755).", "RPBE single point in our DFT code, with a search for lower electronic states, 5 runs (141 to 174 atoms): 31 to 120 s each on 16 vCPUs (AMD EPYC, Intel Xeon, Intel Xeon 6975P-C).", "HSE06-D3(BJ) single point in our DFT code, with a search for lower electronic states, 2 runs (144 to 174 atoms): 17 to 19 s each on one H100.", "ωB97M-V single point in our DFT code, with a search for lower electronic states, 3 runs (141 to 144 atoms): 32 to 34 s each on one H200.", "HSE06-D3(BJ) single point in our DFT code, with a search for lower electronic states (159 atoms): 591 s on 16 vCPUs (Intel Xeon).", "ωB97M-V single point in our DFT code, with a search for lower electronic states (159 atoms): 1,737 s on 16 vCPUs (AMD EPYC).", "ωB97M-V single point in our DFT code, with a search for lower electronic states (174 atoms): 41 s on one H100.", "search for a molecule's low forms with the learned potential OrbMol-v2, 4 runs (2 to 33 atoms): 16 to 108 s each on 8 vCPUs (AMD EPYC).", "r²SCAN+rVV10 relaxation of a molecule in our DFT code, with the learned potential OrbMol-v2 choosing the steps, 4 runs (2 to 33 atoms): 12 to 90 s each on 16 vCPUs (AMD EPYC).", "r²SCAN+rVV10 single point of a molecule in our DFT code, with a search for lower electronic states, 3 runs (2 to 17 atoms): 31 to 51 s each on 8 vCPUs (AMD EPYC).", "rev-vdW-DF2 single point of a molecule in our DFT code, with a search for lower electronic states, 3 runs (2 to 17 atoms): 17 to 31 s each on 8 vCPUs (AMD EPYC).", "RPBE single point of a molecule in our DFT code, with a search for lower electronic states, 3 runs (2 to 17 atoms): 9 to 18 s each on 8 vCPUs (AMD EPYC).", "HSE06-D3(BJ) single point of a molecule in our DFT code, with a search for lower electronic states (17 atoms): 17 s on one H200.", "ωB97M-V single point of a molecule in our DFT code, with a search for lower electronic states (17 atoms): 19 s on one H200.", "HSE06-D3(BJ) single point of a molecule in our DFT code, with a search for lower electronic states, 2 runs (2 to 3 atoms): 19 to 21 s each on 8 vCPUs (AMD EPYC).", "ωB97M-V single point of a molecule in our DFT code, with a search for lower electronic states, 2 runs (2 to 3 atoms): 62 to 66 s each on 8 vCPUs (AMD EPYC).", "HSE06-D3(BJ) single point in our DFT code, with a search for lower electronic states, 2 runs (141 atoms): 14 to 17 s each on one H200.", "r²SCAN+rVV10 single point of a molecule in our DFT code, with a search for lower electronic states (33 atoms): 68 s on 16 vCPUs (Intel Xeon).", "rev-vdW-DF2 single point of a molecule in our DFT code, with a search for lower electronic states (33 atoms): 55 s on 16 vCPUs (AMD EPYC 9755).", "RPBE single point of a molecule in our DFT code, with a search for lower electronic states (33 atoms): 29 s on 16 vCPUs (AMD EPYC).", "HSE06-D3(BJ) single point of a molecule in our DFT code, with a search for lower electronic states (33 atoms): 12 s on one H100.", "ωB97M-V single point of a molecule in our DFT code, with a search for lower electronic states (33 atoms): 26 s on one H100.", "r²SCAN+rVV10 single point of the bulk crystal in our DFT code, with a search for lower electronic states (6 atoms): 4 s on 16 vCPUs (AMD EPYC).", "rev-vdW-DF2 single point of the bulk crystal in our DFT code, with a search for lower electronic states (6 atoms): 4 s on 16 vCPUs (AMD EPYC).", "RPBE single point of the bulk crystal in our DFT code, with a search for lower electronic states (6 atoms): 3 s on 16 vCPUs (AMD EPYC).", "HSE06-D3(BJ) single point of the bulk crystal in our DFT code, with a search for lower electronic states (6 atoms): 53 s on 16 vCPUs (AMD EPYC).", "ωB97M-V single point of the bulk crystal in our DFT code, with a search for lower electronic states (6 atoms): 18 s on one H200."]}